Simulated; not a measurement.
{"formula": "Bi2Sn2O7", "space_group": "Cc", "property": "electric field gradients and quadrupole couplings", "method": {"name": "r²SCAN", "program": "dft", "known_error": "In our tests on 74 crystals, 83 quadrupole couplings of various elements lay typically 10% from the measured ones, and within 25% four times in five, though small ones can be far off."}, "notes": ["The gradients are for atoms at rest. Vzz is the tensor's principal value of largest size. A coupling is the size of eQVzz/h, for the isotope's tabulated quadrupole moment Q (Stone, IAEA, INDC(NDS)-0833, 2021, and for Bi arXiv:2503.19488). A site's number counts its element's sites in the structure's order. The gradients are calculated with harder PAW data than usual, which can change the gradients at elements other than Bi by about a tenth.", "Spin–orbit coupling is left out, which can move the gradients at and beside Bi and Sn. In our tests it moved some heavy elements' by next to nothing, and Bi's in Bi₂Se₃ by over half.", "The remaining notes are on the crystal's structure and ground state.", "With spin–orbit coupling a gap in r²SCAN is usually too narrow, so it needn't be nearer the real one than the gap without."], "caution": "Some of these results are doubtful; see the notes after them.", "values": {"sites": {"Bi1": {"Vzz_1e21_V_per_m2": 21.2, "asymmetry": 0.84, "Vzz_axis": "at 88° to its shortest bond (to O)", "isotope": "209Bi", "quadrupole_coupling_size_MHz": 216, "highest_NQR_line_MHz": 33.9}, "Bi2": {"Vzz_1e21_V_per_m2": -23.9, "asymmetry": 0.63, "Vzz_axis": "at 52° to its shortest bond (to O)", "isotope": "209Bi", "quadrupole_coupling_size_MHz": 244, "highest_NQR_line_MHz": 39.3}, "Bi3": {"Vzz_1e21_V_per_m2": -25.0, "asymmetry": 0.7, "Vzz_axis": "at 28° to its shortest bond (to O)", "isotope": "209Bi", "quadrupole_coupling_size_MHz": 255, "highest_NQR_line_MHz": 40.8}, "Bi4": {"Vzz_1e21_V_per_m2": 21.3, "asymmetry": 0.85, "Vzz_axis": "at 87° to its shortest bond (to O)", "isotope": "209Bi", "quadrupole_coupling_size_MHz": 217, "highest_NQR_line_MHz": 34.0}, "Sn1": {"Vzz_1e21_V_per_m2": 4.78, "asymmetry": 0.72}, "Sn2": {"Vzz_1e21_V_per_m2": 4.69, "asymmetry": 0.39}, "Sn3": {"Vzz_1e21_V_per_m2": 4.83, "asymmetry": 0.33}, "Sn4": {"Vzz_1e21_V_per_m2": 5.17, "asymmetry": 0.53}, "O1": {"Vzz_1e21_V_per_m2": 2.9, "asymmetry": 0.59, "isotope": "17O", "quadrupole_coupling_size_MHz": 1.8, "highest_NQR_line_MHz": 0.509}, "O2": {"Vzz_1e21_V_per_m2": -6.55, "asymmetry": 0.68, "isotope": "17O", "quadrupole_coupling_size_MHz": 4.05, "highest_NQR_line_MHz": 1.13}, "O3": {"Vzz_1e21_V_per_m2": -6.44, "asymmetry": 0.19, "isotope": "17O", "quadrupole_coupling_size_MHz": 3.99, "highest_NQR_line_MHz": 1.19}, "O4": {"Vzz_1e21_V_per_m2": -7.0, "asymmetry": 0.45, "isotope": "17O", "quadrupole_coupling_size_MHz": 4.33, "highest_NQR_line_MHz": 1.25}, "O5": {"Vzz_1e21_V_per_m2": -6.9, "asymmetry": 0.11, "isotope": "17O", "quadrupole_coupling_size_MHz": 4.27, "highest_NQR_line_MHz": 1.28}, "O6": {"Vzz_1e21_V_per_m2": -5.94, "asymmetry": 0.67, "isotope": "17O", "quadrupole_coupling_size_MHz": 3.68, "highest_NQR_line_MHz": 1.03}, "O7": {"Vzz_1e21_V_per_m2": -6.93, "asymmetry": 0.14, "isotope": "17O", "quadrupole_coupling_size_MHz": 4.29, "highest_NQR_line_MHz": 1.28}, "O8": {"Vzz_1e21_V_per_m2": -7.0, "asymmetry": 0.57, "isotope": "17O", "quadrupole_coupling_size_MHz": 4.33, "highest_NQR_line_MHz": 1.23}, "O9": {"Vzz_1e21_V_per_m2": -6.29, "asymmetry": 0.6, "isotope": "17O", "quadrupole_coupling_size_MHz": 3.89, "highest_NQR_line_MHz": 1.1}, "O10": {"Vzz_1e21_V_per_m2": -6.95, "asymmetry": 0.14, "isotope": "17O", "quadrupole_coupling_size_MHz": 4.3, "highest_NQR_line_MHz": 1.29}, "O11": {"Vzz_1e21_V_per_m2": -6.52, "asymmetry": 0.48, "isotope": "17O", "quadrupole_coupling_size_MHz": 4.04, "highest_NQR_line_MHz": 1.16}, "O12": {"Vzz_1e21_V_per_m2": -7.22, "asymmetry": 0.62, "isotope": "17O", "quadrupole_coupling_size_MHz": 4.47, "highest_NQR_line_MHz": 1.26}, "O13": {"Vzz_1e21_V_per_m2": -6.89, "asymmetry": 0.51, "isotope": "17O", "quadrupole_coupling_size_MHz": 4.26, "highest_NQR_line_MHz": 1.22}, "O14": {"Vzz_1e21_V_per_m2": 2.62, "asymmetry": 0.71, "isotope": "17O", "quadrupole_coupling_size_MHz": 1.62, "highest_NQR_line_MHz": 0.449}}}, "structure": {"cell": {"a": 13.201, "b": 7.563, "c": 13.179, "beta": 110.02}, "sites": [["Bi", "4a", 0, 0.0159, 0], ["Bi", "4a", 0.0426, 0.4739, 0.5024], ["Bi", "4a", 0.0578, 0.2458, 0.7663], ["Bi", "4a", 0.2814, 0.2075, 0.0367], ["Sn", "4a", 0.0277, 0.2474, 0.2673], ["Sn", "4a", 0.2762, 0.4955, 0.264], ["Sn", "4a", 0.2803, 0.251, 0.5205], ["Sn", "4a", 0.2811, -0.0007, 0.774], ["O", "4a", 0.1068, 0.2453, 0.9463], ["O", "4a", 0.1136, 0.4563, 0.2354], ["O", "4a", 0.1172, 0.2617, 0.432], ["O", "4a", 0.1174, 0.0389, 0.2416], ["O", "4a", 0.234, 0.2527, 0.7969], ["O", "4a", 0.2337, 0.4495, 0.6019], ["O", "4a", 0.2518, 0.045, 0.61], ["O", "4a", 0.3063, 0.2464, 0.223], ["O", "4a", 0.313, 0.0405, 0.4368], ["O", "4a", 0.323, 0.4377, 0.4277], ["O", "4a", 0.4397, 0.4476, 0.8131], ["O", "4a", 0.4408, 0.2738, 0.6073], ["O", "4a", 0.4425, 0.0571, 0.8162], ["O", "4a", 0.4777, 0.2552, 0.0673]], "relaxed_in": "r²SCAN", "starting_structure": "a calculated one from the Open Quantum Materials Database"}, "ground_state": {"method": "r²SCAN", "program": "dft", "energy_above_hull_meV_per_atom": 0, "magnetic_order": "none"}, "notes_on_the_results": {"notes": ["By Löwdin's projections, Bi2's p orbital along the axis of Vzz holds 0.57 electrons, and the two across it 0.51 each on average; Bi3's p orbital along the axis of Vzz holds 0.57 electrons, and the two across it 0.51 each on average; Bi4's p orbital along the axis of Vzz holds 0.50 electrons, and the two across it 0.54 each on average. These counts move charge from anions to cations, so they compare only between sites with like neighbours, and to about 0.03 electron. In our tests an imbalance of under 0.2 electron followed the gradient poorly.", "Where the asymmetry is near 1, Vzz's sign and axis say little.", "The remaining notes are on the crystal's structure and ground state.", "Learned potentials relaxed some other structures of this formula and put them higher, and DFT didn't calculate them, so one may still be lower.", "The ground state's band edges weren't searched for again with spin–orbit coupling, so its gap with that may be too wide.", "Without spin–orbit coupling, a wide gap in r²SCAN of an oxide of Bi is typically within about 10% of the measured edge of absorption."]}, "run_times": {"this_property": ["r²SCAN single point with electric field gradients (44 atoms, 64 k-points, 800 eV cutoff): 1.8 min on 16 vCPUs (AMD EPYC).", "r²SCAN single point (44 atoms, 64 k-points): 55 s on 16 vCPUs (AMD EPYC).", "Together these used 43 vCPU-minutes."]}}